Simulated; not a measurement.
{"formula": "Tl5IF4", "space_group": "C2/m", "property": "refractive index and optical absorption", "method": {"name": "r²SCAN with spin–orbit coupling, by independent particles, with the shift that would give HSE06's gap without the coupling, and without excitons, local fields or phonons", "program": "dft", "known_error": "In our tests it missed 15 measured gaps of compounds of Tl, Pb or Bi by 0.4 eV on average, mostly too low, and eight refractive indices were 4% too high."}, "notes": ["Each transition is smeared by 0.1 eV, which limits how well an onset is placed.", "In our tests on five halides of Tl or Pb, HSE06's gap with the coupling was 0.4 to 1.0 eV narrower than the measured one.", "The remaining notes are on the crystal's structure and ground state.", "Without spin–orbit coupling, the gap in r²SCAN+rVV10 of a halide of Tl or Pb is typically about 10% too narrow.", "With spin–orbit coupling a gap in r²SCAN+rVV10 is usually too narrow, so it needn't be nearer the real one than the gap without."], "values": {"refractive_index_at_long_wavelengths": 2.33, "electronic_permittivity": 5.44, "refractive_index_at_589_nm": 2.55, "refractive_index_at_589_nm_by_polarisation": {"along b": 2.38, "at 13° from a": 2.53, "at 15° from c": 2.71}, "birefringence_at_long_wavelengths": 0.226, "birefringence_at_589_nm": 0.328, "abbe_number": null, "onset_of_direct_absorption_at_1_per_μm_eV": 2.65, "onset_above_band_gap_eV": 0.44, "onset_of_direct_absorption_at_10_per_μm_eV": 3.06, "direct_absorption_at_589_nm_per_μm": 0, "efficiency_of_an_ideal_solar_cell_0.5_μm_thick_by_direct_absorption_percent": 9.8}, "structure": {"cell": {"a": 12.737, "b": 3.959, "c": 10.802, "beta": 117.52}, "sites": [["Tl", "2a", 0, 0, 0], ["Tl", "4i", 0.1892, 0, 0.8353], ["Tl", "4i", 0.3515, 0, 0.6397], ["I", "2c", 0, 0, 0.5], ["F", "4i", 0.2042, 0, 0.2366], ["F", "4i", 0.4541, 0, 0.1502]], "relaxed_in": "r²SCAN+rVV10", "starting_structure": "a calculated one from the Alexandria database"}, "ground_state": {"method": "r²SCAN+rVV10", "program": "dft", "energy_above_hull_meV_per_atom": 66, "magnetic_order": "none"}, "notes_on_the_results": {"notes": ["Every transition is moved up by 0.49 eV, which without the coupling would make the least direct gap 2.55 eV, as in HSE06. The coupling narrows r²SCAN's least direct gap by 0.23 eV, to 1.84 eV, which the shift makes 2.32 eV. It narrows r²SCAN's band gap by 0.30 eV, and the same change turns the 2.51 eV in HSE06 into 2.21 eV.", "Direct absorption that is under 1 per μm, but can still matter in a thick piece, begins at the least direct gap of 2.32 eV.", "Some polarisation reaches 1 per μm at 2.58 eV, and at 2.71 eV all of them do, a spread of 0.13 eV. The first polarisation lies at 30° from c and the last at 45° from a, 77° apart.", "Up to 9 eV, the mean ε₂, smoothed by 0.1 eV, has a peak of 6.9 at 4.1 eV.", "The mean index rises by 0.2405 from 656 to 486 nm, for an Abbe number of 6.4, which doesn't count, since the crystal absorbs at or near those wavelengths.", "Sunlight (AM1.5G) offers 10.5 mA/cm² above the band gap of 2.21 eV, of which a film 500 nm thick on a mirror, with no reflection at its front, absorbs 5.6 by direct transitions. With only the radiative loss of a perfect absorber with that gap, a film's efficiency would be 9.8%.", "Without the coupling, by the same functional and shift, absorption would reach 1 per μm at 2.92 eV, which is 0.41 eV above its band gap of 2.51 eV; the spread between polarisations would be 0.10 eV; the index at 589 nm would be 2.44; a film's efficiency would be 5.6%."]}, "run_times": {"this_property": ["r²SCAN single point, 2 runs (10 atoms): 8 s (36 k-points) and 13 s (180 k-points) on 4 vCPUs (Intel Xeon).", "r²SCAN single point with band energies (10 atoms, 36 k-points, bands at 102 k-points): 13 s on 16 vCPUs (Intel Xeon).", "r²SCAN single point with band energies, 2 runs (10 atoms, 36 k-points): 8 s (bands at 29 k-points) and 8 s (bands at 22 k-points) on 4 vCPUs (Intel Xeon).", "HSE06 single point with band energies (10 atoms, 36 k-points, bands at 5 k-points): 16 s on 16 vCPUs (Intel Xeon).", "r²SCAN+SOC single point with band energies (10 atoms, 36 k-points, with a search for the band edges over many further k-points): 20 s on 16 vCPUs (Intel Xeon).", "r²SCAN+SOC single point with independent-particle optics (10 atoms, 81 k-points, 2,187-point k-mesh for the optics, 200 bands): 15 min on 16 vCPUs (Intel Xeon).", "r²SCAN single point with independent-particle optics (10 atoms, 81 k-points, 2,187-point k-mesh for the optics, 100 bands): 79 s on 16 vCPUs (Intel Xeon).", "r²SCAN single point with independent-particle optics (10 atoms, 80 k-points, 40-point k-mesh for the optics, 100 bands, k·p interpolation between the k-points): 40 s on 4 vCPUs (Intel Xeon).", "Together these used 4.7 vCPU-hours."]}}